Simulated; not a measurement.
{"material": "amorphous P₀.₈Hf₀.₂O₁.₇₅N₀.₄₄ on GaN", "family": "amorphous insulators on GaN and silicon carbide", "design": {"channel": "GaN", "host": "P", "guest": "Hf", "share": 0.2, "nitrogen": 0.2}, "what": "one cell of amorphous P₀.₈Hf₀.₂O₁.₇₅N₀.₄₄", "formula": "Hf7N16O60P28", "method": "Quenched from the melt with the learned potential PET-MAD, which also gave the vibrations, and relaxed with its cell in r²SCAN (our DFT code). The gap with vibrations is from one snapshot, so its difference from the gap at rest is noisy. A gap is at Γ. It passes over one filled level for every 20 anions, and up to as many empty ones that are spread over fewer than ten atoms. The optical permittivity is from r²SCAN in VASP.", "check_against_measurements": {"summary": "Barriers for holes were compared with 18 photoemission values from three groups, mostly of simple oxides on GaN. A change of insulator within one group's values was 0.63 eV off, against 1.03 eV for predicting no change, but among the metal oxides alone it was hardly better than predicting no change. Barriers for electrons failed the same check (1.6 eV off, no better than no change), and oxynitrides, the interface's own dipole and the other properties are unchecked.", "properties": {"barrier for holes": {"bar": "missed, with an error in a change of 0.63 eV, where 0.5 was allowed and predicting no change gives 1.03", "least_change_taken_as_resolved": "0.65 eV"}}, "failed": {"barrier for electrons": "an error in a change of 1.63 eV, against a bar of 0.50 and 1.60 for predicting no change"}}, "known_limit": "Against 12 measured cases on GaN and SiC, ten of this method's conduction edges were within about 0.8 eV, as often high as low. MgO's was about 3 eV too low, and that of an oxide of Al and Ti 1.5 eV too high. So a change in the barrier for electrons between insulators was no better than predicting none.", "caveats": ["By our own rule, a cell is partly crystallised if its cations' strongest Bragg peak is over half a perfect crystal's. Glassy ones have 0.15 to 0.4 of it, and some lie between.", "The hybrid's gaps of these glasses can miss those of real films by about 2 eV either way. Silica's is 9.9 eV against a measured 8.9 (Afanas'ev and Stesmans, 2000), and MgO's barriers on GaN are 2.3 eV for holes and 0.1 for electrons, against a measured 1.2 and 2.8 (Supardan and colleagues, 2019)."], "quench_ps": 14.1, "partly_crystallised": false, "density_g_cm3": 3.009, "optical_permittivity_zz": 2.447, "gap_ev": {"r2scan": 4.417, "hse06": 5.413, "dielectric_dependent_pbe0": 7.564, "dielectric_dependent_pbe0_with_vibrations": 7.705}, "cations": {"Hf": {"anions_around": 6.0, "median_bond_angstrom": 2.099}, "P": {"anions_around": 3.786, "median_bond_angstrom": 1.56}}, "largest_force_left_ev_angstrom": 0.292, "structure_from_learned_potential": {"lattice_angstrom": [[12.351, 0.0, 0.0], [0.0, 12.351, 0.0], [0.0, 0.0, 12.351]], "sites_fractional": [["P", 0.0022, 0.826, 0.6162], ["O", 0.2863, 0.3768, 0.9299], ["O", 0.2009, 0.2313, 0.1197], ["P", 0.949, 0.6328, 0.2686], ["P", 0.2096, 0.3317, 0.8483], ["O", 0.9603, 0.2188, 0.9066], ["O", 0.9079, 0.8585, 0.395], ["P", 0.8444, 0.1078, 0.1628], ["P", 0.4388, 0.5823, 0.7167], ["O", 0.116, 0.3268, 0.5633], ["Hf", 0.8875, 0.56, 0.9256], ["O", 0.9549, 0.7401, 0.2111], ["O", 0.5773, 0.1154, 0.8793], ["P", 0.8634, 0.2363, 0.4251], ["P", 0.3, 0.3113, 0.354], ["P", 0.6339, 0.2297, 0.8462], ["O", 0.6264, 0.2789, 0.1101], ["O", 0.0133, 0.7829, 0.7373], ["P", 0.0044, 0.7356, 0.8555], ["O", 0.9637, 0.2173, 0.3621], ["O", 0.8883, 0.7319, 0.8975], ["O", 0.992, 0.2987, 0.7226], ["N", 0.5605, 0.6039, 0.7435], ["P", 0.5244, 0.314, 0.0447], ["O", 0.8979, 0.4107, 0.8555], ["O", 0.4326, 0.2327, 0.0558], ["Hf", 0.8598, 0.0858, 0.9076], ["O", 0.9105, 0.284, 0.5446], ["O", 0.5728, 0.313, 0.9231], ["N", 0.5121, 0.0811, 0.6867], ["O", 0.5765, 0.6651, 0.0834], ["O", 0.7897, 0.0783, 0.0532], ["N", 0.6166, 0.2616, 0.7256], ["O", 0.6899, 0.7691, 0.7856], ["P", 0.0775, 0.9258, 0.9908], ["P", 0.9914, 0.0449, 0.683], ["O", 0.9703, 0.9762, 0.9488], ["O", 0.0797, 0.8048, 0.9256], ["N", 0.9636, 0.4957, 0.072], ["O", 0.0858, 0.0451, 0.2759], ["P", 0.0222, 0.2663, 0.6024], ["O", 0.4744, 0.4226, 0.0657], ["O", 0.0603, 0.5676, 0.2431], ["N", 0.4459, 0.8847, 0.6151], ["O", 0.2693, 0.8896, 0.4827], ["P", 0.98, 0.3214, 0.8465], ["O", 0.7493, 0.215, 0.8804], ["O", 0.7669, 0.9487, 0.8582], ["O", 0.8907, 0.0881, 0.7382], ["O", 0.2085, 0.2094, 0.8392], ["Hf", 0.0859, 0.197, 0.2281], ["O", 0.1767, 0.467, 0.1072], ["O", 0.2623, 0.9844, 0.6615], ["Hf", 0.0041, 0.9094, 0.2628], ["N", 0.357, 0.6654, 0.7733], ["O", 0.2163, 0.387, 0.7398], ["P", 0.5732, 0.7162, 0.9784], ["N", 0.1832, 0.9807, 0.9584], ["O", 0.407, 0.2665, 0.7234], ["N", 0.4943, 0.237, 0.5411], ["O", 0.3804, 0.2073, 0.3722], ["N", 0.8387, 0.4992, 0.5407], ["O", 0.9527, 0.1638, 0.1323], ["P", 0.7128, 0.2989, 0.2093], ["N", 0.8512, 0.5527, 0.2489], ["O", 0.7416, 0.5787, 0.8394], ["O", 0.3121, 0.3875, 0.4498], ["O", 0.7565, 0.7194, 0.4422], ["O", 0.06, 0.8927, 0.1072], ["P", 0.3947, 0.1693, 0.4936], ["P", 0.6742, 0.8743, 0.8551], ["P", 0.6439, 0.6491, 0.8252], ["P", 0.4997, 0.037, 0.8115], ["N", 0.7804, 0.5086, 0.6064], ["O", 0.1219, 0.8328, 0.3628], ["Hf", 0.2364, 0.0473, 0.8259], ["P", 0.0646, 0.4681, 0.1569], ["O", 0.9518, 0.6586, 0.3946], ["P", 0.521, 0.9865, 0.579], ["O", 0.4568, 0.7551, 0.9393], ["P", 0.188, 0.7903, 0.4557], ["O", 0.0901, 0.3675, 0.8886], ["O", 0.9161, 0.7488, 0.5674], ["O", 0.0368, 0.1404, 0.6028], ["Hf", 0.3039, 0.3453, 0.0944], ["O", 0.1888, 0.2628, 0.3446], ["O", 0.8694, 0.0025, 0.2238], ["P", 0.3484, 0.7547, 0.8613], ["O", 0.6661, 0.3587, 0.2993], ["N", 0.3995, 0.4933, 0.6445], ["O", 0.2896, 0.1957, 0.5528], ["O", 0.6424, 0.8299, 0.971], ["O", 0.5725, 0.9263, 0.8061], ["O", 0.3423, 0.3647, 0.2524], ["O", 0.0375, 0.6168, 0.8567], ["P", 0.8437, 0.4944, 0.1371], ["O", 0.6305, 0.9822, 0.5365], ["O", 0.081, 0.0277, 0.7629], ["O", 0.2423, 0.6862, 0.4535], ["P", 0.3378, 0.9438, 0.5743], ["P", 0.8689, 0.7521, 0.4416], ["Hf", 0.3121, 0.3557, 0.6116], ["N", 0.413, 0.0385, 0.5032], ["N", 0.7689, 0.1868, 0.231], ["O", 0.036, 0.3657, 0.216], ["O", 0.8011, 0.3745, 0.142], ["O", 0.7771, 0.5499, 0.0462], ["N", 0.3919, 0.0144, 0.8627], ["N", 0.9687, 0.9452, 0.608], ["O", 0.1136, 0.7952, 0.5678], ["P", 0.5095, 0.219, 0.6683]]}, "structure_after_r2scan": {"lattice_angstrom": [[12.363, 0.054, 0.478], [0.054, 11.946, 0.103], [0.478, 0.103, 12.351]], "sites_fractional": [["P", 0.0368, 0.8237, 0.623], ["O", 0.2864, 0.3885, 0.9332], ["O", 0.2059, 0.2505, 0.1261], ["P", 0.9383, 0.6502, 0.2892], ["P", 0.2202, 0.3175, 0.8653], ["O", 0.957, 0.1937, 0.9045], ["O", 0.9149, 0.8799, 0.42], ["P", 0.8488, 0.1186, 0.1717], ["P", 0.4409, 0.5898, 0.7228], ["O", 0.1327, 0.3477, 0.5728], ["Hf", 0.8792, 0.5529, 0.9409], ["O", 0.9371, 0.7614, 0.2314], ["O", 0.5493, 0.0936, 0.8617], ["P", 0.8759, 0.3096, 0.4394], ["P", 0.3045, 0.3257, 0.3552], ["P", 0.6235, 0.2052, 0.8321], ["O", 0.6424, 0.3027, 0.0865], ["O", 0.0465, 0.7822, 0.7467], ["P", 0.013, 0.7178, 0.8572], ["O", 0.96, 0.2397, 0.3814], ["O", 0.891, 0.7218, 0.8895], ["O", 0.9991, 0.3084, 0.733], ["N", 0.558, 0.5728, 0.7639], ["P", 0.5311, 0.3206, 0.0365], ["O", 0.9019, 0.3954, 0.8876], ["O", 0.4401, 0.2421, 0.0755], ["Hf", 0.8553, 0.0601, 0.9035], ["O", 0.9291, 0.343, 0.5545], ["O", 0.5683, 0.2945, 0.9106], ["N", 0.5088, 0.064, 0.6666], ["O", 0.5633, 0.6686, 0.1012], ["O", 0.8175, 0.0789, 0.0584], ["N", 0.6185, 0.2431, 0.7111], ["O", 0.6949, 0.7365, 0.7944], ["P", 0.0748, 0.9061, 0.9838], ["P", 0.0207, 0.0603, 0.6746], ["O", 0.9698, 0.9475, 0.9368], ["O", 0.0762, 0.772, 0.9457], ["N", 0.9599, 0.5104, 0.0894], ["O", 0.0905, 0.0564, 0.283], ["P", 0.031, 0.2917, 0.6083], ["O", 0.4818, 0.4363, 0.0389], ["O", 0.0524, 0.5912, 0.2522], ["N", 0.4572, 0.8679, 0.58], ["O", 0.2787, 0.8787, 0.465], ["P", 0.9859, 0.3065, 0.8611], ["O", 0.7337, 0.1742, 0.8664], ["O", 0.7654, 0.9228, 0.8622], ["O", 0.9108, 0.0633, 0.737], ["O", 0.2462, 0.1944, 0.8757], ["Hf", 0.0885, 0.2142, 0.24], ["O", 0.1756, 0.4912, 0.1113], ["O", 0.2718, 0.9656, 0.6482], ["Hf", 0.0069, 0.9207, 0.2716], ["N", 0.3774, 0.7005, 0.7593], ["O", 0.2174, 0.3617, 0.7511], ["P", 0.5501, 0.7037, 0.9906], ["N", 0.178, 0.9565, 0.9246], ["O", 0.4097, 0.2578, 0.715], ["N", 0.5037, 0.2327, 0.528], ["O", 0.3879, 0.2194, 0.3646], ["N", 0.6804, 0.4955, 0.5011], ["O", 0.9545, 0.1866, 0.1527], ["P", 0.6952, 0.3021, 0.2082], ["N", 0.843, 0.566, 0.274], ["O", 0.7324, 0.5473, 0.8656], ["O", 0.3188, 0.3988, 0.452], ["O", 0.7594, 0.7471, 0.4987], ["O", 0.0646, 0.9023, 0.1063], ["P", 0.4021, 0.1719, 0.4827], ["P", 0.6714, 0.8517, 0.848], ["P", 0.6356, 0.6198, 0.8441], ["P", 0.502, 0.0023, 0.7851], ["N", 0.6055, 0.5363, 0.4791], ["O", 0.1247, 0.8312, 0.3604], ["Hf", 0.2508, 0.0382, 0.809], ["P", 0.0626, 0.489, 0.167], ["O", 0.9426, 0.6709, 0.4153], ["P", 0.5275, 0.9785, 0.5485], ["O", 0.4332, 0.7267, 0.957], ["P", 0.1991, 0.7781, 0.4372], ["O", 0.0941, 0.3393, 0.908], ["O", 0.93, 0.7674, 0.5934], ["O", 0.0201, 0.1638, 0.5859], ["Hf", 0.3086, 0.3675, 0.097], ["O", 0.1938, 0.2745, 0.3522], ["O", 0.874, 0.0119, 0.2367], ["P", 0.3477, 0.7741, 0.8625], ["O", 0.6179, 0.3519, 0.2885], ["N", 0.3903, 0.5041, 0.6542], ["O", 0.2968, 0.1959, 0.5512], ["O", 0.6084, 0.8271, 0.9598], ["O", 0.5968, 0.909, 0.7682], ["O", 0.3427, 0.388, 0.252], ["O", 0.0376, 0.5934, 0.8541], ["P", 0.8392, 0.5082, 0.1615], ["O", 0.6388, 0.9862, 0.5028], ["O", 0.1112, 0.0953, 0.7417], ["O", 0.2558, 0.6736, 0.4147], ["P", 0.3472, 0.9301, 0.5524], ["P", 0.8727, 0.774, 0.476], ["Hf", 0.3149, 0.3612, 0.6138], ["N", 0.4198, 0.0354, 0.4828], ["N", 0.7494, 0.1861, 0.2275], ["O", 0.0377, 0.3854, 0.2343], ["O", 0.7989, 0.3851, 0.176], ["O", 0.7726, 0.5618, 0.0731], ["N", 0.3974, 0.9465, 0.8352], ["N", 0.043, 0.9511, 0.6077], ["O", 0.1311, 0.7614, 0.5591], ["P", 0.5128, 0.2084, 0.6543]]}, "run_times": ["r²SCAN and HSE06 on the channel's crystal in our DFT code (4 atoms): 11 s on 16 vCPUs (Intel Xeon).", "melt, quench and vibrations of the glass with PET-MAD, 6 runs (111 atoms): 1,717 to 2,786 s each on 4 vCPUs (AMD EPYC).", "r²SCAN relaxation of the glass in our DFT code, 4 runs (111 atoms): 376 to 580 s each on 16 vCPUs (AMD EPYC).", "levels of the glass in our DFT code, once with HSE06 and twice with dielectric-dependent PBE0, 4 runs (111 atoms): 298 to 375 s each on 16 vCPUs (AMD EPYC, Intel Xeon).", "r²SCAN relaxation of the glass in our DFT code, with no result, 2 runs: 558 to 807 s each on 16 vCPUs (AMD EPYC).", "melt and quench of the insulator on the channel with PET-MAD, 10 runs (291 atoms): 1,017 to 2,329 s each on 16 vCPUs (AMD EPYC).", "r²SCAN relaxation of the stack in our DFT code, 10 runs (381 atoms): 634 to 2,368 s each on 16 vCPUs (Intel Xeon)."]}